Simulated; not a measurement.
{"formula": "C15H10O2", "space_group": "P-1", "property": "effective masses", "method": {"name": "r²SCAN+rVV10 without spin–orbit coupling or phonons, as the bare bands' conductivity masses, averaged over each edge's carriers at 300 K", "program": "The DFT code and BoltzTraP2 26.3.1"}, "notes": ["A carrier's mass is the harmonic mean over directions.", "The distance to the next band is the least at one k-point, among the states within 0.1 eV of the edge.", "A density-of-states mass gives the effective density of states at 300 K, and can lie under the conductivity mass where a band isn't parabolic.", "Values are capped at 50 mₑ. A heavier mass is only rough, and the interpolation's noise can make it far too light.", "Coordinates of k are in the reciprocal axes of the conventional cell.", "The remaining notes are on the crystal's structure and ground state.", "In a crystal of molecules, the gap in r²SCAN+rVV10 was typically 35 to 45% narrower than by G₀W₀ in our tests."], "caution": "Some of these results are doubtful; see the notes after them.", "structure": {"cell": {"a": 6.055, "b": 8.597, "c": 9.972, "alpha": 97.09, "beta": 92.94, "gamma": 101.29}, "sites": [["C", "2i", 0.0076, 0.451, 0.1934], ["C", "2i", 0.0459, 0.4221, 0.7059], ["C", "2i", 0.0799, 0.2161, 0.9912], ["C", "2i", 0.1292, 0.7976, 0.9543], ["C", "2i", 0.131, 0.6651, 0.3958], ["C", "2i", 0.1662, 0.6798, 0.855], ["C", "2i", 0.2185, 0.4627, 0.1401], ["C", "2i", 0.2528, 0.3462, 0.0383], ["C", "2i", 0.2631, 0.8589, 0.5611], ["C", "2i", 0.2894, 0.9973, 0.6522], ["C", "2i", 0.3357, 0.6376, 0.4403], ["C", "2i", 0.3467, 0.058, 0.2736], ["C", "2i", 0.3747, 0.1949, 0.3669], ["C", "2i", 0.4252, 0.762, 0.5483], ["C", "2i", 0.4886, 0.0367, 0.7355], ["H", "2i", 0.1091, 0.1256, 0.912], ["H", "2i", 0.1662, 0.0732, 0.6547], ["H", "2i", 0.1929, 0.0223, 0.2075], ["H", "2i", 0.2639, 0.9001, 0.9892], ["H", "2i", 0.244, 0.2644, 0.3758], ["H", "2i", 0.329, 0.6878, 0.813], ["H", "2i", 0.3547, 0.5634, 0.1762], ["H", "2i", 0.4149, 0.3577, -0.0048], ["H", "2i", 0.4149, 0.5425, 0.3991], ["H", "2i", 0.481, 0.8549, 0.1921], ["O", "2i", 0.0832, 0.7991, 0.4697], ["O", "2i", 0.2359, 0.3913, 0.7073]], "relaxed_in": "r²SCAN+rVV10", "starting_structure": "a measured one from the Crystallography Open Database"}, "values": {"electron_mass_mₑ": 8.2, "electron_masses_by_direction_mₑ": {"at 14° from [111]": 3.4, "at 17° from b": 22, "at 30° from [10−1]": 36}, "electron_density_of_states_mass_mₑ": 9.1, "effective_density_of_conduction_states_at_300_K_per_cm3": 6.9e+20, "conduction_bottom_at": "zone-boundary point k = (0.5, −0.5, 0)", "distance_to_the_next_conduction_band_eV": 0.04, "hole_mass_mₑ": 17, "hole_masses_by_direction_mₑ": {"at 10° from [110]": 7.8, "at 13° from [1−10]": 33, "at 9° from the normal to the ab plane": "over 50"}, "hole_density_of_states_mass_mₑ": 13, "effective_density_of_valence_states_at_300_K_per_cm3": 1.2e+21, "valence_top_at": "Γ", "distance_to_the_next_valence_band_eV": 0.03}, "ground_state": {"method": "r²SCAN+rVV10", "program": "dft", "energy_above_hull_meV_per_atom": 223, "magnetic_order": "none"}, "notes_on_the_results": {"notes": ["Holes, whose edge lies at Γ: 7.83 mₑ at 10° from [110], 33.2 at 13° from [1−10] and 58 at 9° from the normal to the ab plane, with a harmonic mean of 17.1. Their density-of-states mass, with all bands and valleys, is 13.5 mₑ. At the edge's own wavevector, the next band lies 0.07 eV lower. Among the states within 0.1 eV of the edge, that vertical distance falls to about 0.03 eV.", "HSE06 puts the valence top at zone-boundary point k = (0, 0, 0.5), so the holes' masses may differ from these."], "on_the_method": {"known_error": "We have no test on crystals of molecules or on bands as narrow as its electrons' and holes', whose masses depend strongly on the functional, and whose real carriers often hop as small polarons."}}, "run_times": {"this_property": ["r²SCAN+rVV10 single point with band energies, 6 runs (54 atoms, 24 k-points): from 7 s (bands at 1 k-point) to 48 s (bands at 320 k-points) on 16 vCPUs, summing to 2.4 min.", "BoltzTraP2, band interpolation and Boltzmann transport (54 atoms, 8 bands, 582 irreducible k-points): 6 s on 4 vCPUs (AMD EPYC).", "Together these used 39 vCPU-minutes."]}}